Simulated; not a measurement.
{"formula": "HgIn2Te2Se2", "space_group": "P1", "property": "spin–orbit splittings at the band edges", "method": {"name": "r²SCAN with spin–orbit coupling", "program": "dft", "known_error": "In our tests on 11 semiconductors with no atom heavier than tellurium, r²SCAN's split-off energies were typically 5% under the measured ones (in Carrier and Wei, arXiv:cond-mat/0403409), while its gaps are usually too narrow, and its spin splittings have had only one test against measurement (Sakano et al., arXiv:1205.3005)."}, "notes": ["The bands, and so the gap, were made self-consistent with spin–orbit coupling, with no atom moved.", "Coordinates of k are in the reciprocal axes of the conventional cell.", "The remaining notes are on the crystal's structure and ground state.", "Without spin–orbit coupling, a narrow gap in r²SCAN+rVV10 of a compound of Sb, Te, Hg or Tl can be too wide as well as too narrow.", "With spin–orbit coupling a gap in r²SCAN+rVV10 is usually too narrow, so it needn't be nearer the real one than the gap without."], "caution": "Some of these results are doubtful; see the notes after them.", "structure": {"cell": {"a": 6.029, "b": 6.127, "c": 7.359, "alpha": 113.71, "beta": 113.88, "gamma": 90.1}, "sites": [["Hg", "1a", 0, 0, 0], ["In", "1a", 0.2661, 0.7509, 0.4947], ["In", "1a", 0.4951, 0.5172, 0.9909], ["Te", "1a", 0.0793, 0.141, 0.7091], ["Te", "1a", 0.8546, 0.3718, 0.2795], ["Se", "1a", 0.4054, 0.8975, 0.2616], ["Se", "1a", 0.6314, 0.6006, 0.7274]], "relaxed_in": "r²SCAN+rVV10", "starting_structure": "a calculated one from the Open Quantum Materials Database"}, "values": {"r²SCAN_gap_without_the_coupling_eV": 0.92, "r²SCAN_gap_with_the_coupling_eV": 0.77, "valence_top_at": "near k = (0, 0.01, −0.01)", "conduction_bottom_at": "near k = (0, 0.01, −0.01)", "valence_spin_splitting_meV": 6, "valence_spin_splitting_coefficient_α_eV_Å": 0.42, "conduction_spin_splitting_meV": 5, "conduction_spin_splitting_coefficient_α_eV_Å": 0.45}, "ground_state": {"method": "r²SCAN+rVV10", "program": "dft", "energy_above_hull_meV_per_atom": 10, "magnetic_order": "none"}, "notes_on_the_results": {"notes": ["Without the coupling, the valence edge at Γ has three levels within 353 meV. With it, the second pair of levels there lies 194 meV lower than the first, and the third 738 meV lower. The closest fit to one threefold level has a split-off energy of 583 meV. That doesn't count as a value, since levels so far apart may be unrelated, and fit by chance.", "Without the coupling, the conduction edge isn't a threefold level that lies clear of the other bands, so it gets no split-off energy.", "Spins at the valence edge: the band's two branches lie 6.3 meV apart. The edge lies 0.012 Å⁻¹ from Γ, where time reversal makes them meet, and 1.1 meV higher than the band there. Near Γ they part by 2αk, with a linear coefficient α of 0.42 eV Å roughly along [1 −3 2], 0.06 roughly along [1 1 1], and next to nothing at right angles to both. The edge's offset is partly in a direction with less splitting, and parts the levels only as 0.008 Å⁻¹ would at the largest α. The spins keep mostly to one axis, roughly along [1 3 2]. Their component along it makes up 100% of their squared length, with each direction of k weighted by its splitting squared. Rashba's pattern makes up 52% of the spins' squared length, with the same weights.", "Spins at the conduction edge: the band's two branches lie 5.3 meV apart. The edge lies 0.006 Å⁻¹ from Γ, where time reversal makes them meet, and under 1 meV lower than the band there. Near Γ they part by 2αk, with a linear coefficient α of 0.45 eV Å roughly along [1 −2 3], 0.24 roughly along [2 3 2], and 0.12 at right angles to both. The spins mix Rashba's pattern with a radial one. Their component along any one axis makes up at most 74% of their squared length, with each direction of k weighted by its splitting squared. Rashba's pattern makes up 83% of the spins' squared length, with the same weights."]}, "run_times": {"this_property": ["r²SCAN single point, 2 runs (7 atoms): 8 s (45 k-points) and 24 s (180 k-points) on 4 vCPUs (AMD EPYC).", "r²SCAN single point with band energies (7 atoms, 120 k-points, bands at 340 k-points): 15 s on 16 vCPUs (AMD EPYC).", "r²SCAN single point with band energies (7 atoms, 120 k-points, bands at 7 k-points): 16 s on 4 vCPUs (AMD EPYC).", "r²SCAN+SOC single point with band energies (7 atoms, 96 k-points, with a search for the band edges over many further k-points): 78 s on 16 vCPUs (Intel Xeon).", "Together these used 28 vCPU-minutes."]}}